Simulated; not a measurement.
{"formula": "SiAs4Se8", "space_group": "F-43m", "property": "Seebeck coefficient against doping and temperature", "of": {"carriers": "holes"}, "method": {"name": "Boltzmann equation at a constant relaxation time, on r²SCAN's bands with spin–orbit coupling and without rVV10", "program": "The DFT code and BoltzTraP2 26.3.1", "known_error": "In our tests on 18 doped crystals with gaps under 1 eV in r²SCAN, it missed 76 measured coefficients by 24 μV/K in the median, and nine in ten by under 100."}, "notes": ["BoltzTraP2 interpolated the bands from 90 k-points that symmetry leaves distinct, and misses further points near the edges by about 1 meV.", "Each mass is that of one parabolic band with as many holes and the same conductivity or Seebeck coefficient. Those are of the holes alone, and count the undoped crystal's own among them.", "While one sign of carrier conducts, the coefficient depends on how the relaxation time changes with energy, and not on its length. The second set of values has scattering in proportion to the density of states, which in doped crystals missed measurements by more, nearly always falling short, and sometimes had the wrong sign.", "The highest power factor is sought among the dopings of 10¹⁷ to 10²¹ per cm³ that give the coefficient the carriers' own sign, and leave the Fermi level within 0.5 eV of the gap.", "Doping only moves the Fermi level in the static crystal's bands, which is crude at 10²¹ per cm³. Phonon drag and polarons are left out, and whether the crystal can be so doped or so heated isn't calculated."], "caution": "Some of these results are doubtful; see the notes after them.", "structure": {"cell": {"a": 10.911}, "sites": [["Si", "4a", 0, 0, 0], ["As", "16e", 0.3853, 0.3853, 0.3853], ["Se", "16e", 0.1207, 0.1207, 0.1207], ["Se", "16e", 0.6193, 0.6193, 0.6193]], "relaxed_in": "r²SCAN+rVV10", "starting_structure": "a calculated one from the Open Quantum Materials Database"}, "values": {"net_doping_per_cm3": [1e+18, 1e+19, 1e+20, 1e+21], "seebeck_coefficient_microvolt_per_K": {"300 K": [576, 380, 200, 58], "600 K": [622, 475, 281, 103], "900 K": [-62, 413, 322, 134]}, "seebeck_coefficient_with_scattering_by_density_of_states_microvolt_per_K": {"300 K": [492, 297, 129, 33], "600 K": [369, 405, 219, 68], "900 K": [-358, 78, 265, 99]}, "conductivity_over_relaxation_time_1e18_per_ohm_m_s": {"300 K": [0.05, 0.5, 4.9, 44], "600 K": [0.048, 0.46, 4.6, 40], "900 K": [0.28, 0.47, 4.1, 36]}, "undoped_seebeck_coefficient_microvolt_per_K": {"600 K": -241, "900 K": -165}, "undoped_seebeck_coefficient_with_scattering_by_density_of_states_microvolt_per_K": {"600 K": -545, "900 K": -375}, "undoped_conductivity_over_relaxation_time_1e18_per_ohm_m_s": {"600 K": 0.019, "900 K": 0.3}, "undoped_carriers_of_each_sign_per_cm3": {"600 K": 1.2e+17, "900 K": 2.1e+18}, "fermi_level_below_the_valence_band_top_eV": {"300 K": [-0.1, -0.04, 0.03, 0.17], "600 K": [-0.27, -0.15, -0.02, 0.16], "900 K": [-0.38, -0.28, -0.1, 0.13]}, "conductivity_mass_in_electron_masses": {"300 K": [0.57, 0.57, 0.57, 0.63], "600 K": [0.61, 0.61, 0.62, 0.7], "900 K": [0.68, 0.68, 0.69, 0.78]}, "seebeck_mass_in_electron_masses": {"300 K": [1.9, 1.9, 2.1, 2.0], "600 K": [2.0, 2.0, 2.0, 1.9], "900 K": [1.9, 1.9, 1.9, 1.7]}, "highest_power_factor_over_relaxation_time_1e10_W_per_m_K2_s": {"300 K": 24, "600 K": 51, "900 K": 70}, "doping_at_that_power_factor_per_cm3": {"300 K": 3e+20, "600 K": 4e+20, "900 K": 6e+20}, "seebeck_coefficient_at_that_power_factor_microvolt_per_K": {"300 K": 125, "600 K": 162, "900 K": 174}, "gap_of_these_bands_eV": 0.67}, "ground_state": {"method": "r²SCAN+rVV10", "program": "dft", "energy_above_hull_meV_per_atom": 49, "magnetic_order": "none"}, "notes_on_the_results": {"notes": ["The undoped crystal's own electrons and holes change the coefficient by 10 μV/K or more up to 10¹⁸ per cm³ at 600 K and up to 10¹⁹ at 900 K, and the second set's often at heavier doping and lower temperature too. Those values, of which some even have their sign reversed, hang on the gap, and on giving electrons and holes the same relaxation time. r²SCAN usually makes a gap too narrow. HSE06 gives these bands a gap of 0.98 eV.", "The bands have a gap of 0.67 eV, against a gap of 0.71 eV without spin–orbit coupling.", "Within 0.3 eV of their top, the valence bands have maxima at X (3 valleys) and at X (3 valleys, 0.06 eV lower). Valleys with a barrier of under 15 meV between them count as one.", "The undoped values hang on the gap, and the coefficient above all on the assumption that electrons and holes have the same relaxation time. At 300 K the gap is too wide for the sums to give them.", "The remaining notes are on the crystal's structure and ground state.", "At its size, the gap in r²SCAN+rVV10 is typically 20 to 40% too narrow, by our tests, and can be under half the real one."]}, "run_times": {"this_property": ["r²SCAN single point, 2 runs (13 atoms): 17 s (5×5×5 k-mesh) and 18 s (3×3×3 k-mesh) on 4 vCPUs (Intel Xeon Platinum 8259CL).", "r²SCAN single point with band energies, 2 runs (13 atoms, 4×4×4 k-mesh): 17 s (bands at 21 k-points) and 30 s (bands at 34 k-points) on 4 vCPUs.", "r²SCAN+SOC single point with band energies, 2 runs (13 atoms, 4×4×4 k-mesh): 35 s (bands at 3 k-points) and 79 s (bands at 10 k-points) on 4 vCPUs (Intel Xeon 6975P-C).", "r²SCAN+SOC single point with band energies, 2 runs (13 atoms, 4×4×4 k-mesh): 60 s (bands at 62 k-points) and 66 s (bands at 51 k-points) on 16 vCPUs (AMD EPYC).", "BoltzTraP2, band interpolation and Boltzmann transport (13 atoms, 18 bands, 90 irreducible k-points): 9 s on 4 vCPUs (AMD EPYC).", "BoltzTraP2, band interpolation and search for valleys (13 atoms, 18 bands, 90 irreducible k-points): 6 s on 4 vCPUs (AMD EPYC).", "Together these used 48 vCPU-minutes."]}}